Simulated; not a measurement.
{"film": "amorphous In–Zn oxide (In:Zn = 1:5)", "defect": "an oxygen vacancy", "method": "Plane-wave PAW DFT in VASP 6.6.1, with the potentials In_d, Ga_d_GW, Zn, O and H, at 450 eV, in a periodic amorphous cell of about 72 metal atoms, made self-consistent at the one k-point (¼, ¼, ¼). Each run begins with a rough one in PBEsol, which in a charged cell gives a BRMIX warning, as it starts from neutral atoms. Every run is a single point at a structure that r²SCAN relaxed in our DFT code, in a cell that a learned potential had quenched. A defect's structure is a minimum from a search about one site. It needn't be the lowest there, nor its charge the stable one. The cell has one defect for about 100 O, and a uniform background cancels any charge. Its O are matched to the perfect film's by the least movement, which also names any vacant site, and a distance from the defect is from the nearest of that site and its H. The O K edge is the absorption of X-rays by one O's 1s electron, in the dipole approximation, as the mean of three polarisations. The cell is made self-consistent, without spin, with a whole 1s electron or half of one taken from that O and from the cell, in the meta-GGA r²SCAN or LAK. With that density held, the empty levels are found at four special k-points. A line's energy is its level, plus the cost in total energy of the whole hole in the same functional, plus one constant for each method, which puts crystalline ZnO's highest peak at 537.6 eV, the median of seven published spectra, which span 1.1 eV. Lines are Gaussians, 1 eV wide at half height, and there are no vibrations or excitations of a second electron. Everything is for 528 to 548 eV. The edge is where the cross-section first reaches 0.25 Mb, the mean energy is weighted by it, and a peak is a maximum that stands out by 3% of the highest. An initial-state shift is the depth of r²SCAN's 1s level with no hole, less the mean in the perfect cell. For that, the levels of the half of the atoms that lie furthest from the defect are aligned with the perfect cell's. The O is the hydroxyl's, or at a vacancy the one within 4 Å whose level the vacancy changes most, up or down. It's compared with the O at the same site of the perfect film. A film's spectrum would be the mean over all its O. The initial-state shifts aren't corrected for the charged defect's periodic images or background. In, Ga and Zn count as bonded to O within 2.65, 2.35 and 2.5 Å, and to H within 2.45, 2.2 and 2.25, and H to O within 1.3.", "film's_making": "The film is modelled by 6 cubic, periodic and stoichiometric cells of 150 atoms, with no surface and no hydrogen of their own. A learned potential cooled each from a melt, at 30 K/ps from 1,900 to 700 K, at no pressure. Most compositions were cooled more slowly, but those like this one then tend to crystallise. 2 more of this film's cells were dropped for beginning to crystallise. r²SCAN relaxed the cells to zero pressure, though a cube keeps a shear stress of about 1 GPa, and aged them: it put a vacancy (neutral, and +2) or a proton at each O, or a hydride beside each metal atom, relaxed, undid that and relaxed again, and kept any form that was over 0.04 eV lower with no O–O or metal–metal bond. A wider search can still find lower ones. A sputtered or ALD film isn't made so, and its structure may differ.", "known_errors": "At three sites in r²SCAN with a whole hole, a 3×3×3 mesh in place of the four k-points changed the cross-section by 1% on average, and moved the edge and peaks by at most 0.1 eV, though a faint peak can come or go. No larger cell was tried, and no second code has repeated a spectrum.", "lab_check": "Six measured peaks of crystalline β-Ga₂O₃, In₂O₃ and Mg(OH)₂ were compared with our nearest ones. On the scale that we had fixed beforehand, from the highest peaks of ZnO and MgO, r²SCAN's with a whole hole were 1.0 eV off on average, or 30% of the peaks' spacing, which misses our bar of 15%. That matched different peaks of MgO, so after seeing the spectra we set the scale here on ZnO alone. On it the miss is 0.5 eV (15%) with a whole hole in either functional, which is no fresh test. Half a hole does as well on the oxides, but gives no separate first peak in the hydroxide. The heights weren't checked, and we found no measured spectrum of a film like these or of a defect.", "series": "O K edges: oxygen vacancies in amorphous In–Zn oxide (In:Zn = 1:5)", "cell": {"name": "cell 5, site 98", "atoms_with_no_defect": "In12 Zn60 O78", "side_Å": 12.18, "film's_density_g/cm³": 5.92}, "charge": "+2", "metals_about_the_vacant_site_in_the_perfect_film": "Zn4", "atoms_within_4_Å_of_the_defect_or_described_below,_by_their_numbers_in_this_cell,_xyz_in_Å": "the vacant site: 0.00 0.00 0.00; Zn 61: -0.18 0.77 -1.89; Zn 47: -0.71 1.62 1.10; Zn 52: 2.24 -0.21 -0.10; O 144: 1.30 -1.90 0.22; O 100: -0.63 2.27 -0.68; Zn 69: -0.67 -2.35 0.31; O 79: 1.56 -0.18 -1.95; O 83: -1.94 0.16 -2.37; O 135: -0.55 -2.47 -1.87; O 89: 0.68 2.15 2.31; Zn 28: -3.09 -0.56 -0.95; O 129: -2.39 1.29 1.92; O 73: -0.88 -2.46 2.27; In 4: 1.55 -2.43 -1.92; O 139: -2.72 -2.17 0.22; O 124: 3.43 0.83 0.87; O 130: 1.82 -1.25 3.03; Zn 49: -2.51 2.43 -1.38; Zn 56: 2.09 -2.74 1.85; O 91: 0.43 2.08 -3.28; Zn 67: -1.29 -1.53 -3.38; Zn 20: 2.64 1.91 2.29", "about_this_form": ["The film doesn't go back once this defect is undone, so its changes include a lasting rearrangement."], "O": "atom 100", "is": "the most changed O within 4 Å", "neighbours_(and_how_many_O_each_metal_has)": "Zn at 1.90 Å (3 O), Zn at 1.98 Å (4 O), Zn at 2.02 Å (4 O), In at 2.44 Å (6 O)", "from_the_defect_Å": 2.45, "in_the_perfect_film": "Zn at 2.04 Å (4 O), Zn at 2.06 Å (4 O), Zn at 2.07 Å (4 O), In at 2.36 Å (6 O), In at 2.52 Å (6 O)", "moved_from_there_Å": 0.48, "initial-state_shift_in_r²SCAN_eV": 0.65, "of_which_the_change_from_the_perfect_film_eV": 0.62, "absorption_in_the_perfect_film": {"cross-section_in_Mb_at_every_0.5_eV_from_528_eV": {"r²SCAN, whole hole": "0.00 0.00 0.00 0.00 0.00 0.02 0.07 0.17 0.38 0.68 1.02 1.12 0.92 0.69 0.61 0.65 0.71 0.78 0.99 1.12 0.97 0.82 0.64 0.50 0.48 0.48 0.45 0.38 0.34 0.33 0.30 0.28 0.26 0.25 0.23 0.21 0.23 0.29 0.36 0.40 0.40", "r²SCAN, half a hole": "0.00 0.00 0.00 0.01 0.02 0.06 0.14 0.26 0.43 0.72 1.00 1.06 0.91 0.79 0.76 0.77 0.74 0.85 1.14 1.28 1.30 1.09 0.82 0.71 0.70 0.67 0.57 0.50 0.46 0.41 0.37 0.34 0.30 0.28 0.25 0.25 0.30 0.37 0.42 0.43 0.43", "LAK, whole hole": "0.00 0.00 0.00 0.00 0.01 0.02 0.08 0.19 0.40 0.70 1.01 1.08 0.87 0.67 0.61 0.64 0.69 0.75 0.95 1.08 0.93 0.79 0.62 0.48 0.45 0.46 0.43 0.36 0.33 0.32 0.29 0.27 0.26 0.24 0.23 0.21 0.23 0.29 0.36 0.39 0.39"}, "peaks_in_eV_(and_Mb)": {"r²SCAN, whole hole": "533.4 (1.13), 537.4 (1.13)", "r²SCAN, half a hole": "533.3 (1.08), 537.8 (1.31)", "LAK, whole hole": "533.3 (1.09), 537.4 (1.08)"}, "edge_eV": {"r²SCAN, whole hole": 531.71, "r²SCAN, half a hole": 531.48, "LAK, whole hole": 531.66}, "mean_energy_eV": {"r²SCAN, whole hole": 538.04, "r²SCAN, half a hole": 538.2, "LAK, whole hole": 538.02}}, "absorption_with_the_defect": {"cross-section_in_Mb_at_every_0.5_eV_from_528_eV": {"r²SCAN, whole hole": "0.00 0.00 0.00 0.00 0.01 0.06 0.18 0.29 0.42 0.59 0.76 0.85 0.87 0.83 0.78 0.70 0.63 0.69 0.84 0.96 0.91 0.76 0.66 0.59 0.47 0.37 0.37 0.36 0.33 0.34 0.36 0.35 0.34 0.34 0.30 0.30 0.31 0.32 0.37 0.43 0.45", "r²SCAN, half a hole": "0.00 0.00 0.00 0.00 0.02 0.09 0.23 0.40 0.55 0.66 0.73 0.79 0.84 0.88 0.91 0.80 0.73 0.83 1.00 1.11 1.10 1.01 0.89 0.73 0.58 0.53 0.50 0.44 0.42 0.43 0.43 0.42 0.41 0.37 0.36 0.35 0.34 0.37 0.44 0.48 0.49", "LAK, whole hole": "0.00 0.00 0.00 0.00 0.02 0.10 0.22 0.29 0.42 0.59 0.74 0.82 0.86 0.83 0.77 0.67 0.62 0.69 0.83 0.91 0.85 0.70 0.61 0.57 0.46 0.36 0.35 0.35 0.32 0.33 0.35 0.34 0.33 0.33 0.30 0.30 0.31 0.31 0.36 0.42 0.44"}, "peaks_in_eV_(and_Mb)": {"r²SCAN, whole hole": "533.9 (0.87), 537.6 (0.96), 543.0 (0.36)", "r²SCAN, half a hole": "534.8 (0.91), 537.7 (1.12)", "LAK, whole hole": "534.0 (0.86), 537.5 (0.91), 543.0 (0.35)"}, "edge_eV": {"r²SCAN, whole hole": 531.32, "r²SCAN, half a hole": 531.06, "LAK, whole hole": 531.21}, "mean_energy_eV": {"r²SCAN, whole hole": 538.29, "r²SCAN, half a hole": 538.4, "LAK, whole hole": 538.23}}, "change_from_the_perfect_film_eV": {"edge": {"r²SCAN, whole hole": -0.4, "r²SCAN, half a hole": -0.42, "LAK, whole hole": -0.45}, "mean energy": {"r²SCAN, whole hole": 0.25, "r²SCAN, half a hole": 0.19, "LAK, whole hole": 0.21}}, "run_times": ["r²SCAN ground state, with core levels and field gradients, in VASP, 2 runs (149 to 150 atoms): 361 to 380 s each on 16 vCPUs (Intel Xeon).", "r²SCAN single point with a core hole, and its absorption at that density, in VASP, 2 runs (149 to 150 atoms): 1,180 to 1,867 s each on 16 vCPUs (AMD EPYC, Intel Xeon).", "r²SCAN single point with half a core hole, and its absorption at that density, in VASP, 2 runs (149 to 150 atoms): 1,196 to 1,368 s each on 16 vCPUs (AMD EPYC, Intel Xeon).", "LAK single point with a core hole, and its absorption at that density, in VASP, 2 runs (149 to 150 atoms): 1,475 to 1,593 s each on 16 vCPUs (AMD EPYC, Intel Xeon).", "LAK ground state, with core levels and field gradients, in VASP, 2 runs (149 to 150 atoms): 336 to 424 s each on 16 vCPUs (Intel Xeon)."]}